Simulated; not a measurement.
{"material": "Ni₂Ga₃ on AlN(0001)", "family": "contacts to nitride semiconductors", "design": {"semiconductor": "AlN", "face": "(0001)", "contact": "Ni2Ga3"}, "name": "Ni₂Ga₃ on AlN(0001)", "semiconductor": "AlN", "semiconductor_face": "(0001)", "contact": "Ni2Ga3", "contact_structure": "relaxed from COD 7221118", "contact_space_group": "P-3m1", "spin": "none, so any magnetic order is left out", "terminating_element": null, "segregated_element": null, "method": "Periodic cells of alternating semiconductor and contact, each with two interfaces and its own orientation of the contact, which takes the strain. The learned potential PET-MAD chose each cell's endings and arrangement. Our DFT code then relaxed all but the semiconductor's middle in r²SCAN (PAW, 480 eV). A barrier joins r²SCAN's Fermi level to the bulk's HSE06 band edges through the electrostatic potential in that middle, with spin–orbit coupling in the valence edge. It is the named face's, and the interface energy is the mean of that face's and the opposite one's. The interface energy is against the bulk semiconductor and the strained contact, whose strain energy is the learned potential's, at the chemical potentials given, which are in the middle of any range that is left free, and against the pure element for any added atoms. That with no reservoir has each cell at the potentials that favour it least, of those that the two crystals allow. A relaxation has settled once its forces are under 0.12 eV/Å and the next step promises under 0.03 eV, or once they are under 0.35 eV/Å and two steps have gained under 0.03 eV.", "check_against_measurements": {"summary": "This method failed its comparison with measurements on such contacts. Against published electron barriers of 13 contacts on GaN and AlN, it was 1.16 eV off (root mean square), though studies of n-type and p-type layers differ by more than that among themselves. Within one study, the difference between two contacts was 1.00 eV off, which is worse than the 0.42 eV of predicting none. AlGaN₂, BN, most compounds and interface energies are unchecked. That comparison came before the search was made to favour stoichiometric faces, and a rerun of most of its cases was still worse than predicting none. The calculated gaps of GaN and AlN are 3.15 and 5.61 eV, against a measured 3.43 (Liu et al., MRS Proceedings) and 6.02 (Physical Review B 82, 075208, 2010). So these values are this method's, and aren't known to be a real contact's.", "properties": {}}, "notes": ["on this polar face the barrier is rough, as the potential's slope in the semiconductor's middle is followed in a straight line to the face", "every interface is clean and at 0 K; the search lets the outer 3 to 4 Å of each crystal mix, which for a reactive metal can take up most or all of the contact, as that may be only 11 Å thick", "the search is short and can miss the lowest arrangement, and the barriers have no image lowering or band bending", "the k-mesh is shifted to leave out the zone's centre, so states at a band's very edge aren't sampled; a negative barrier means that the Fermi level lies in the band, and its size is rough", "VASP supplied the band edges' small steps from the k-mesh to the true extrema, and the spin–orbit shift", "in choosing the cells, any more or less N than a stoichiometric face has was priced at whichever end of the semiconductor's range of chemical potentials favours it least", "the search could add or remove outer atoms, so the element that meets the contact needn't be the one that usually ends this face"], "electron_barrier_eV": 2.44, "hole_barrier_eV": 3.17, "hse06_band_gap_eV": 5.61, "interface_energy_J_per_m2": 2.31, "interface_energy_with_no_reservoir_J_per_m2": 2.4, "values_are": "means over the cells", "cells_without_a_result": 0, "barrier_standard_error_eV": 0.19, "barrier_standard_error_is": "from the 0.27 eV by which such a contact's cells usually scatter", "chemical_potentials_against_the_elements_eV": {"Al": -1.63, "N": -1.63, "Ni": -0.53, "Ga": -0.35}, "cells": [{"contact_face": "(0001)", "contact_strains_percent": [2.2, 2.2], "area_angstrom2": 58.5, "formula": "Al63Ga35N63Ni21", "electron_barrier_eV": 2.37, "hole_barrier_eV": 3.24, "interface_energy_J_per_m2": 2.26, "rough_electron_barrier_at_the_opposite_face_eV": 2.6, "k_mesh": [4, 4, 1], "largest_force_eV_per_angstrom": 0.075, "relaxation_settled": true, "thickest_mixed_layer_angstrom": 0.0, "contact_atoms": 56, "contact_atoms_over_3.6_angstrom_from_the_semiconductors": 40, "structure_from_the_learned_potential": {"lattice_angstrom": [[-1.553, 8.069, 0.0], [-6.212, -5.38, 0.0], [-1.568, 0.905, 36.387]], "species": ["Ga", "Ga", "Ga", "Ga", "Ni", "Ni", "Ni", "Ni", "Ga", "Ga", "Ga", "Ga", "Ga", "Ga", "Ga", "N", "N", "N", "N", "N", "N", "N", "Al", "Al", "Al", "Al", "Al", "Al", "Al", "N", "N", "N", "N", "N", "N", "N", "Al", "Al", "Al", "Al", "Al", "Al", "Al", "N", "N", "N", "N", "N", "N", "N", "Al", "Al", "Al", "Al", "Al", "Al", "Al", "N", "N", "N", "N", "N", "N", "N", "Al", "Al", "Al", "Al", "Al", "Al", "Al", "N", "N", "N", "N", "N", "N", "N", "Al", "Al", "Al", "Al", "Al", "Al", "Al", "N", "N", "N", "N", "N", "N", "N", "Al", "Al", "Al", "Al", "Al", "Al", "Al", "N", "N", "N", "N", "N", "N", "N", "Al", "Al", "Al", "Al", "Al", "Al", "Al", "N", "N", "N", "N", "N", "N", "N", "Al", "Al", "Al", "Al", "Al", "Al", "Al", "N", "N", "N", "N", "N", "N", "N", "Al", "Al", "Al", "Al", "Al", "Al", "Al", "Ni", "Ga", "Ga", "Ga", "Ga", "Ni", "Ni", "Ni", "Ni", "Ga", "Ga", "Ga", "Ga", "Ga", "Ga", "Ga", "Ga", "Ni", "Ni", "Ni", "Ni", "Ga", "Ga", "Ga", "Ga", "Ni", "Ni", "Ni", "Ni", "Ga", "Ga", "Ga", "Ga", "Ga", "Ga", "Ga", "Ga", "Ni", "Ni", "Ni", "Ni"], "cartesian_positions_angstrom": [[-4.654, 2.673, -15.018], [-3.855, -1.259, -14.48], [-1.647, 5.336, -14.458], [-0.686, 1.265, -14.452], [-6.206, -1.801, -13.794], [-4.15, 4.674, -13.795], [-6.64, 2.103, -13.79], [-3.155, 1.253, -13.79], [-1.671, 2.666, -12.362], [-6.172, 0.101, -12.358], [-4.566, -2.756, -12.355], [-4.66, 2.682, -12.317], [-0.247, -0.183, -12.07], [-3.151, 5.664, -12.061], [-2.862, -0.131, -12.061], [-1.572, 2.693, -10.356], [-6.197, 0.009, -10.352], [-4.653, -2.712, -10.35], [-4.659, 2.686, -10.322], [-0.006, -0.001, -10.158], [-3.102, 5.38, -10.149], [-3.106, -0.008, -10.147], [-6.218, -3.572, -9.696], [-1.535, 4.476, -9.693], [-4.672, -0.914, -9.688], [-6.195, 1.787, -9.673], [-3.112, 1.808, -9.67], [-4.671, 4.465, -9.669], [-1.553, -0.899, -9.547], [-6.214, -3.573, -7.803], [-1.538, 4.475, -7.801], [-4.671, -0.907, -7.798], [-6.199, 1.783, -7.788], [-3.105, 1.808, -7.786], [-4.673, 4.474, -7.785], [-1.552, -0.898, -7.701], [-4.664, -2.69, -7.167], [-1.549, 2.692, -7.168], [-6.212, -0.006, -7.167], [-7.752, 2.698, -7.168], [-3.104, 5.363, -7.168], [-3.12, 0.006, -7.168], [-4.659, 2.688, -7.161], [-4.66, -2.69, -5.28], [-6.213, -0.002, -5.28], [-3.115, 0.003, -5.279], [-4.659, 2.688, -5.276], [0.008, 0.005, -5.279], [-1.551, 2.688, -5.281], [-3.105, 5.369, -5.279], [-6.211, -3.586, -4.671], [-1.553, 4.48, -4.672], [-4.661, -0.897, -4.672], [-6.212, 1.792, -4.672], [-1.553, -0.898, -4.685], [-3.106, 1.793, -4.672], [-4.66, 4.482, -4.673], [-6.212, -3.586, -2.781], [-1.553, 4.483, -2.781], [-4.659, -0.897, -2.781], [-6.212, 1.793, -2.781], [-1.553, -0.897, -2.781], [-3.106, 1.793, -2.781], [-4.659, 4.483, -2.781], [-4.659, -2.69, -2.193], [-6.212, 0.0, -2.193], [-3.106, 0.0, -2.193], [-4.659, 2.69, -2.193], [0.0, 0.0, -2.193], [-1.553, 2.69, -2.193], [-3.106, 5.38, -2.193], [-4.659, -2.69, -0.294], [-6.212, 0.0, -0.294], [-3.106, 0.0, -0.294], [-4.659, 2.69, -0.294], [0.0, 0.0, -0.294], [-1.553, 2.69, -0.294], [-3.106, 5.38, -0.294], [-6.212, -3.586, 0.294], [-1.553, 4.483, 0.294], [-4.659, -0.897, 0.294], [-6.212, 1.793, 0.294], [-1.553, -0.897, 0.294], [-3.106, 1.793, 0.294], [-4.659, 4.483, 0.294], [-6.212, -3.586, 2.193], [-1.553, 4.483, 2.193], [-4.659, -0.897, 2.193], [-6.212, 1.793, 2.193], [-1.553, -0.897, 2.193], [-3.106, 1.793, 2.193], [-4.659, 4.483, 2.193], [-4.659, -2.69, 2.781], [-6.212, 0.0, 2.781], [-3.106, 0.0, 2.781], [-4.659, 2.69, 2.781], [0.0, 0.0, 2.781], [-1.553, 2.69, 2.781], [-3.106, 5.38, 2.781], [-4.661, -2.688, 4.692], [-6.215, -0.003, 4.688], [-3.106, 0.0, 4.704], [-4.656, 2.691, 4.692], [-0.0, -0.003, 4.692], [-1.555, 2.694, 4.689], [-3.101, 5.379, 4.688], [-6.218, -3.586, 5.253], [-1.553, 4.484, 5.271], [-4.667, -0.895, 5.262], [-6.208, 1.788, 5.253], [-1.55, -0.904, 5.263], [-3.101, 1.8, 5.263], [-4.656, 4.489, 5.252], [-6.199, 1.787, 7.164], [-6.224, -3.592, 7.163], [-4.658, 4.499, 7.162], [-4.673, -0.891, 7.191], [-1.549, -0.91, 7.192], [-3.095, 1.805, 7.192], [-1.552, 4.484, 7.195], [-3.106, 0.001, 7.691], [-4.674, -2.701, 7.71], [-7.746, 2.684, 7.71], [-4.662, 2.712, 7.71], [-1.536, 2.701, 7.767], [-6.228, 0.011, 7.768], [-3.106, 5.362, 7.768], [-4.715, -2.709, 9.622], [-4.648, 2.751, 9.622], [-7.719, 2.652, 9.624], [-3.107, 0.001, 9.63], [-1.532, 2.689, 9.72], [-3.118, 5.364, 9.721], [-6.222, 0.02, 9.722], [-3.14, 1.817, 10.149], [-4.663, -0.936, 10.152], [-1.518, -0.878, 10.153], [-6.22, -3.666, 10.289], [-6.138, 1.828, 10.29], [-4.727, 4.532, 10.293], [-1.555, 4.484, 10.445], [-3.106, 0.003, 11.809], [-6.216, 3.586, 12.554], [-5.47, -0.45, 12.64], [-2.319, 2.272, 12.638], [-3.092, 6.248, 12.64], [-3.857, -2.265, 12.915], [-4.699, 1.781, 12.915], [-0.773, 0.488, 12.916], [-1.554, 4.483, 12.997], [-6.993, 1.357, 13.927], [-3.9, 4.025, 13.928], [-6.204, -2.697, 13.93], [-3.108, 0.0, 14.123], [-3.898, -2.285, 15.356], [-4.692, 1.821, 15.357], [-0.738, 0.457, 15.358], [-1.557, 4.48, 15.382], [-3.11, -0.001, 16.456], [-6.209, -2.707, 16.414], [-3.902, 4.036, 16.412], [-6.982, 1.356, 16.412], [-5.446, -0.454, 17.07], [-2.334, 2.246, 17.068], [-6.216, 3.584, 17.118], [-3.104, 6.271, 17.069], [-4.655, 1.79, 17.773], [-1.556, 4.482, 17.761], [-3.888, -2.235, 17.772], [-0.787, 0.442, 17.773], [-3.114, -0.004, 18.823], [-6.24, -2.69, 18.812], [-3.874, 4.048, 18.81], [-6.986, 1.322, 18.811], [-4.602, 1.749, 20.188], [-1.562, 4.477, 20.182], [-3.877, -2.174, 20.185], [-0.854, 0.414, 20.186], [-3.113, -0.0, 21.226], [-6.254, -2.667, 21.19], [-3.848, 4.053, 21.186], [-7.002, 1.297, 21.187]]}, "structure_relaxed_in_r2scan": {"lattice_angstrom": [[-1.553, 8.069, 0.0], [-6.212, -5.38, 0.0], [-1.589, 0.912, 36.371]], "species": ["Ga", "Ga", "Ga", "Ga", "Ni", "Ni", "Ni", "Ni", "Ga", "Ga", "Ga", "Ga", "Ga", "Ga", "Ga", "N", "N", "N", "N", "N", "N", "N", "Al", "Al", "Al", "Al", "Al", "Al", "Al", "N", "N", "N", "N", "N", "N", "N", "Al", "Al", "Al", "Al", "Al", "Al", "Al", "N", "N", "N", "N", "N", "N", "N", "Al", "Al", "Al", "Al", "Al", "Al", "Al", "N", "N", "N", "N", "N", "N", "N", "Al", "Al", "Al", "Al", "Al", "Al", "Al", "N", "N", "N", "N", "N", "N", "N", "Al", "Al", "Al", "Al", "Al", "Al", "Al", "N", "N", "N", "N", "N", "N", "N", "Al", "Al", "Al", "Al", "Al", "Al", "Al", "N", "N", "N", "N", "N", "N", "N", "Al", "Al", "Al", "Al", "Al", "Al", "Al", "N", "N", "N", "N", "N", "N", "N", "Al", "Al", "Al", "Al", "Al", "Al", "Al", "N", "N", "N", "N", "N", "N", "N", "Al", "Al", "Al", "Al", "Al", "Al", "Al", "Ni", "Ga", "Ga", "Ga", "Ga", "Ni", "Ni", "Ni", "Ni", "Ga", "Ga", "Ga", "Ga", "Ga", "Ga", "Ga", "Ga", "Ni", "Ni", "Ni", "Ni", "Ga", "Ga", "Ga", "Ga", "Ni", "Ni", "Ni", "Ni", "Ga", "Ga", "Ga", "Ga", "Ga", "Ga", "Ga", "Ga", "Ni", "Ni", "Ni", "Ni"], "cartesian_positions_angstrom": [[-4.631, 2.665, -14.999], [-3.841, -1.249, -14.444], [-1.642, 5.326, -14.413], [-0.657, 1.256, -14.389], [-6.186, -1.805, -13.757], [-4.138, 4.661, -13.738], [-6.614, 2.102, -13.729], [-3.128, 1.253, -13.731], [-1.714, 2.729, -12.377], [-6.139, 0.1, -12.352], [-4.543, -2.783, -12.357], [-4.644, 2.685, -12.305], [-0.268, -0.187, -12.054], [-3.115, 5.682, -12.038], [-2.859, -0.184, -12.044], [-1.576, 2.7, -10.332], [-6.196, 0.014, -10.32], [-4.652, -2.71, -10.323], [-4.66, 2.687, -10.29], [-0.01, 0.008, -10.129], [-3.102, 5.379, -10.107], [-3.108, -0.007, -10.114], [-6.222, -3.56, -9.705], [-1.532, 4.477, -9.694], [-4.675, -0.915, -9.69], [-6.196, 1.794, -9.678], [-3.113, 1.81, -9.679], [-4.671, 4.464, -9.672], [-1.555, -0.897, -9.554], [-6.217, -3.571, -7.785], [-1.539, 4.478, -7.778], [-4.672, -0.907, -7.777], [-6.203, 1.784, -7.768], [-3.105, 1.809, -7.767], [-4.676, 4.476, -7.763], [-1.553, -0.896, -7.686], [-4.667, -2.69, -7.172], [-1.55, 2.694, -7.173], [-6.212, -0.005, -7.171], [-7.753, 2.7, -7.178], [-3.106, 5.363, -7.179], [-3.121, 0.007, -7.179], [-4.66, 2.689, -7.169], [-4.66, -2.689, -5.271], [-6.214, 0.0, -5.271], [-3.115, 0.003, -5.272], [-4.66, 2.689, -5.27], [0.006, 0.006, -5.272], [-1.552, 2.688, -5.272], [-3.106, 5.371, -5.272], [-6.211, -3.585, -4.68], [-1.554, 4.481, -4.68], [-4.661, -0.896, -4.68], [-6.212, 1.794, -4.681], [-1.554, -0.897, -4.696], [-3.107, 1.793, -4.682], [-4.66, 4.482, -4.682], [-6.212, -3.586, -2.781], [-1.553, 4.483, -2.781], [-4.659, -0.897, -2.781], [-6.212, 1.793, -2.781], [-1.553, -0.897, -2.781], [-3.106, 1.793, -2.781], [-4.659, 4.483, -2.781], [-4.659, -2.69, -2.193], [-6.212, 0.0, -2.193], [-3.106, 0.0, -2.193], [-4.659, 2.69, -2.193], [0.0, 0.0, -2.193], [-1.553, 2.69, -2.193], [-3.106, 5.38, -2.193], [-4.659, -2.69, -0.294], [-6.212, 0.0, -0.294], [-3.106, 0.0, -0.294], [-4.659, 2.69, -0.294], [0.0, 0.0, -0.294], [-1.553, 2.69, -0.294], [-3.106, 5.38, -0.294], [-6.212, -3.586, 0.294], [-1.553, 4.483, 0.294], [-4.659, -0.897, 0.294], [-6.212, 1.793, 0.294], [-1.553, -0.897, 0.294], [-3.106, 1.793, 0.294], [-4.659, 4.483, 0.294], [-6.212, -3.586, 2.193], [-1.553, 4.483, 2.193], [-4.659, -0.897, 2.193], [-6.212, 1.793, 2.193], [-1.553, -0.897, 2.193], [-3.106, 1.793, 2.193], [-4.659, 4.483, 2.193], [-4.659, -2.69, 2.781], [-6.212, 0.0, 2.781], [-3.106, 0.0, 2.781], [-4.659, 2.69, 2.781], [0.0, 0.0, 2.781], [-1.553, 2.69, 2.781], [-3.106, 5.38, 2.781], [-4.661, -2.689, 4.682], [-6.213, -0.002, 4.679], [-3.106, -0.001, 4.692], [-4.656, 2.69, 4.682], [0.0, -0.004, 4.682], [-1.553, 2.691, 4.679], [-3.103, 5.378, 4.679], [-6.217, -3.589, 5.263], [-1.552, 4.482, 5.276], [-4.666, -0.896, 5.272], [-6.207, 1.788, 5.264], [-1.55, -0.904, 5.272], [-3.102, 1.798, 5.272], [-4.657, 4.487, 5.263], [-6.199, 1.788, 7.159], [-6.22, -3.598, 7.158], [-4.662, 4.494, 7.158], [-4.671, -0.896, 7.18], [-1.549, -0.909, 7.18], [-3.098, 1.801, 7.18], [-1.552, 4.482, 7.179], [-3.106, -0.002, 7.725], [-4.675, -2.704, 7.744], [-7.746, 2.679, 7.744], [-4.66, 2.709, 7.745], [-1.536, 2.695, 7.785], [-6.225, 0.008, 7.788], [-3.107, 5.36, 7.785], [-4.721, -2.716, 9.635], [-4.645, 2.754, 9.637], [-7.714, 2.643, 9.637], [-3.107, -0.002, 9.631], [-1.532, 2.686, 9.699], [-3.116, 5.362, 9.699], [-6.218, 0.015, 9.705], [-3.136, 1.821, 10.188], [-4.667, -0.945, 10.193], [-1.513, -0.887, 10.188], [-6.235, -3.673, 10.329], [-6.126, 1.813, 10.33], [-4.719, 4.545, 10.333], [-1.554, 4.48, 10.447], [-3.106, -0.002, 11.832], [-6.227, 3.585, 12.538], [-5.465, -0.464, 12.657], [-2.337, 2.272, 12.651], [-3.08, 6.251, 12.658], [-3.848, -2.276, 12.897], [-4.714, 1.779, 12.902], [-0.777, 0.495, 12.911], [-1.555, 4.478, 12.972], [-6.991, 1.343, 13.931], [-3.9, 4.025, 13.929], [-6.217, -2.696, 13.927], [-3.1, 0.003, 14.137], [-3.902, -2.276, 15.353], [-4.694, 1.836, 15.359], [-0.726, 0.464, 15.362], [-1.559, 4.494, 15.372], [-3.116, 0.002, 16.464], [-6.202, -2.704, 16.419], [-3.904, 4.039, 16.416], [-6.984, 1.361, 16.418], [-5.446, -0.446, 17.07], [-2.331, 2.249, 17.08], [-6.213, 3.59, 17.128], [-3.108, 6.28, 17.067], [-4.654, 1.794, 17.783], [-1.559, 4.493, 17.758], [-3.886, -2.222, 17.779], [-0.783, 0.451, 17.784], [-3.106, 0.012, 18.827], [-6.233, -2.676, 18.814], [-3.872, 4.064, 18.808], [-6.982, 1.342, 18.816], [-4.604, 1.755, 20.207], [-1.563, 4.481, 20.191], [-3.888, -2.183, 20.203], [-0.852, 0.427, 20.208], [-3.121, -0.003, 21.218], [-6.25, -2.656, 21.187], [-3.838, 4.032, 21.18], [-7.028, 1.308, 21.194]]}}, {"contact_face": "(10-10)", "contact_strains_percent": [0.3, -3.9], "area_angstrom2": 75.2, "formula": "Al81Ga44N81Ni29", "electron_barrier_eV": 2.51, "hole_barrier_eV": 3.09, "interface_energy_J_per_m2": 2.36, "rough_electron_barrier_at_the_opposite_face_eV": 2.58, "k_mesh": [4, 4, 1], "largest_force_eV_per_angstrom": 0.088, "relaxation_settled": true, "thickest_mixed_layer_angstrom": 0.0, "contact_atoms": 73, "contact_atoms_over_3.6_angstrom_from_the_semiconductors": 52, "structure_from_the_learned_potential": {"lattice_angstrom": [[9.318, 0.0, 0.0], [-4.659, 8.069, 0.0], [1.593, 1.35, 36.197]], "species": ["Ga", "Ga", "Ga", "Ga", "Ni", "Ni", "Ni", "Ni", "Ni", "Ni", "Ni", "Ni", "Ga", "Ga", "Ga", "Ga", "Ga", "Ga", "Ga", "Ga", "N", "N", "N", "N", "N", "N", "N", "N", "N", "Al", "Al", "Al", "Al", "Al", "Al", "Al", "Al", "Al", "N", "N", "N", "N", "N", "N", "N", "N", "N", "Al", "Al", "Al", "Al", "Al", "Al", "Al", "Al", "Al", "N", "N", "N", "N", "N", "N", "N", "N", "N", "Al", "Al", "Al", "Al", "Al", "Al", "Al", "Al", "Al", "N", "N", "N", "N", "N", "N", "N", "N", "N", "Al", "Al", "Al", "Al", "Al", "Al", "Al", "Al", "Al", "N", "N", "N", "N", "N", "N", "N", "N", "N", "Al", "Al", "Al", "Al", "Al", "Al", "Al", "Al", "Al", "N", "N", "N", "N", "N", "N", "N", "N", "N", "Al", "Al", "Al", "Al", "Al", "Al", "Al", "Al", "Al", "N", "N", "N", "N", "N", "N", "N", "N", "N", "Al", "Al", "Al", "Al", "Al", "Al", "Al", "Al", "Al", "N", "N", "N", "N", "N", "N", "N", "N", "N", "Al", "Al", "Al", "Al", "Al", "Al", "Al", "Al", "Al", "N", "N", "N", "N", "N", "N", "N", "N", "N", "Al", "Al", "Al", "Al", "Al", "Al", "Al", "Al", "Al", "Ni", "Ni", "Ni", "Ga", "Ga", "Ga", "Ga", "Ni", "Ga", "Ga", "Ga", "Ga", "Ni", "Ni", "Ni", "Ni", "Ni", "Ga", "Ga", "Ga", "Ga", "Ni", "Ni", "Ni", "Ni", "Ga", "Ga", "Ga", "Ga", "Ga", "Ga", "Ga", "Ga", "Ga", "Ga", "Ga", "Ga", "Ni", "Ni", "Ni", "Ni", "Ni", "Ni", "Ni", "Ni", "Ga", "Ga", "Ga", "Ga", "Ga", "Ga", "Ga", "Ga"], "cartesian_positions_angstrom": [[2.631, 6.027, -14.633], [5.786, 2.124, -14.372], [1.867, 0.058, -14.36], [-0.868, 3.867, -13.952], [7.286, 0.246, -14.069], [4.417, 4.136, -13.961], [-1.538, 6.173, -13.918], [0.447, 1.886, -13.913], [3.149, 1.953, -13.601], [4.76, 6.582, -13.654], [1.522, 4.247, -13.597], [7.337, 2.3, -12.333], [6.208, 5.181, -12.353], [3.486, -0.002, -12.25], [0.2, 5.697, -12.256], [8.958, 0.315, -12.25], [3.173, 5.328, -12.205], [4.813, 2.624, -12.085], [6.096, 0.084, -12.075], [1.572, 2.597, -12.033], [6.207, 5.362, -10.362], [7.743, 2.671, -10.344], [9.292, 0.024, -10.31], [3.115, -0.009, -10.286], [0.015, 5.394, -10.292], [3.12, 5.378, -10.265], [4.651, 2.687, -10.166], [1.553, 2.678, -10.165], [1.561, 8.064, -10.126], [-3.115, 7.168, -9.757], [-1.548, 4.456, -9.761], [-0.056, 1.805, -9.661], [1.548, 4.5, -9.649], [4.679, 4.49, -9.648], [3.119, 7.173, -9.636], [6.245, 1.808, -9.625], [-0.009, 7.162, -9.618], [3.111, 1.76, -9.611], [-3.112, 7.17, -7.839], [-1.55, 4.481, -7.834], [1.556, 4.488, -7.775], [-0.01, 1.794, -7.777], [4.663, 4.49, -7.775], [3.118, 7.163, -7.763], [-0.009, 7.166, -7.748], [6.216, 1.799, -7.744], [3.104, 1.782, -7.747], [-3.094, 5.384, -7.193], [-4.651, 8.067, -7.174], [-0.01, 5.371, -7.169], [1.546, 2.688, -7.167], [6.214, -0.001, -7.164], [-1.554, 2.702, -7.164], [-1.567, 8.056, -7.162], [4.661, 2.691, -7.158], [3.11, 5.378, -7.152], [0.005, -0.002, -5.283], [-1.551, 2.695, -5.275], [-3.102, 5.381, -5.294], [3.099, -0.005, -5.275], [1.55, 2.69, -5.278], [-0.003, 5.374, -5.28], [6.212, -0.003, -5.274], [4.658, 2.691, -5.272], [3.106, 5.377, -5.27], [3.107, 7.173, -4.675], [6.212, 1.793, -4.676], [4.662, 4.483, -4.675], [-3.107, 7.169, -4.672], [-0.0, 1.793, -4.676], [-1.554, 4.484, -4.672], [-0.001, 7.17, -4.677], [3.104, 1.792, -4.676], [1.551, 4.481, -4.673], [3.106, 7.173, -2.781], [6.212, 1.793, -2.781], [4.659, 4.483, -2.781], [-3.106, 7.173, -2.781], [0.0, 1.793, -2.781], [-1.553, 4.483, -2.781], [0.0, 7.173, -2.781], [3.106, 1.793, -2.781], [1.553, 4.483, -2.781], [0.0, 0.0, -2.193], [-1.553, 2.69, -2.193], [-3.106, 5.38, -2.193], [3.106, 0.0, -2.193], [1.553, 2.69, -2.193], [0.0, 5.38, -2.193], [6.212, 0.0, -2.193], [4.659, 2.69, -2.193], [3.106, 5.38, -2.193], [0.0, 0.0, -0.294], [-1.553, 2.69, -0.294], [-3.106, 5.38, -0.294], [3.106, 0.0, -0.294], [1.553, 2.69, -0.294], [0.0, 5.38, -0.294], [6.212, 0.0, -0.294], [4.659, 2.69, -0.294], [3.106, 5.38, -0.294], [3.106, 7.173, 0.294], [6.212, 1.793, 0.294], [4.659, 4.483, 0.294], [-3.106, 7.173, 0.294], [0.0, 1.793, 0.294], [-1.553, 4.483, 0.294], [0.0, 7.173, 0.294], [3.106, 1.793, 0.294], [1.553, 4.483, 0.294], [3.106, 7.173, 2.193], [6.212, 1.793, 2.193], [4.659, 4.483, 2.193], [-3.106, 7.173, 2.193], [0.0, 1.793, 2.193], [-1.553, 4.483, 2.193], [0.0, 7.173, 2.193], [3.106, 1.793, 2.193], [1.553, 4.483, 2.193], [0.0, 0.0, 2.781], [-1.553, 2.69, 2.781], [-3.106, 5.38, 2.781], [3.106, 0.0, 2.781], [1.553, 2.69, 2.781], [0.0, 5.38, 2.781], [6.212, 0.0, 2.781], [4.659, 2.69, 2.781], [3.106, 5.38, 2.781], [-0.003, 0.001, 4.687], [-1.554, 2.689, 4.691], [-3.107, 5.377, 4.686], [3.11, 0.004, 4.694], [1.558, 2.691, 4.692], [0.003, 5.383, 4.692], [6.209, -0.002, 4.69], [4.656, 2.69, 4.689], [3.104, 5.379, 4.689], [3.102, 7.171, 5.259], [6.205, 1.791, 5.258], [4.656, 4.481, 5.261], [-3.105, 7.174, 5.248], [0.004, 1.796, 5.257], [-1.55, 4.486, 5.256], [0.001, 7.174, 5.277], [3.108, 1.796, 5.279], [1.553, 4.483, 5.271], [-3.106, 7.173, 7.147], [-1.547, 4.484, 7.168], [0.007, 1.802, 7.17], [3.101, 7.17, 7.172], [6.202, 1.79, 7.17], [4.655, 4.481, 7.176], [1.552, 4.484, 7.191], [0.002, 7.176, 7.208], [3.111, 1.8, 7.211], [7.755, 2.684, 7.699], [-3.106, 5.386, 7.709], [4.662, 8.069, 7.702], [-1.572, 8.063, 7.743], [0.001, 5.376, 7.76], [3.105, 5.378, 7.745], [1.553, 2.698, 7.768], [6.223, 0.008, 7.755], [4.672, 2.7, 7.769], [7.737, 2.673, 9.615], [-3.098, 5.384, 9.611], [9.316, 0.008, 9.601], [-1.608, 8.046, 9.672], [-0.016, 5.377, 9.697], [3.108, 5.383, 9.682], [1.549, 2.69, 9.713], [1.588, 8.072, 9.7], [4.686, 2.725, 9.723], [-1.571, 4.449, 10.182], [-0.03, 1.798, 10.181], [-0.02, 7.208, 10.222], [3.134, 1.767, 10.239], [-3.162, 7.15, 10.31], [4.676, 4.542, 10.264], [3.153, 7.161, 10.235], [1.551, 4.498, 10.354], [6.211, 1.786, 10.365], [-1.46, 2.61, 12.305], [4.228, 0.524, 12.45], [5.332, 6.54, 12.578], [-0.311, 0.559, 12.579], [0.81, 6.592, 12.611], [-2.611, 4.611, 12.651], [3.059, 2.536, 12.705], [2.088, 4.692, 12.719], [6.325, 1.129, 13.407], [-1.878, 7.132, 13.558], [0.482, 3.184, 13.526], [4.191, 4.826, 13.677], [2.933, 7.006, 13.797], [0.381, 7.509, 14.816], [8.419, 1.384, 14.808], [6.184, 5.447, 14.878], [2.638, 3.408, 14.894], [7.294, 3.406, 14.892], [3.842, 1.41, 14.916], [5.032, 7.479, 14.97], [1.456, 5.434, 15.012], [6.058, 1.549, 16.018], [3.748, 5.59, 16.06], [0.24, 3.554, 16.01], [-2.063, 7.595, 16.039], [4.901, 3.557, 16.094], [2.578, 7.618, 16.181], [-0.921, 5.586, 16.011], [1.407, 1.546, 15.964], [5.824, 6.022, 17.238], [8.097, 2.024, 17.198], [0.021, 8.01, 17.248], [2.328, 4.021, 17.24], [5.558, 2.405, 18.428], [3.191, 6.425, 18.483], [-0.206, 4.482, 18.356], [2.105, 0.404, 18.354], [4.403, 4.437, 18.401], [6.715, 0.404, 18.464], [-1.407, 6.462, 18.402], [0.902, 2.42, 18.275], [7.774, 2.507, 19.615], [5.498, 6.578, 19.612], [2.017, 4.58, 19.706], [4.341, 0.514, 19.685], [6.706, 4.576, 19.505], [9.033, 0.56, 19.365], [0.838, 6.577, 19.794], [3.14, 2.527, 19.476], [-1.755, 6.893, 20.775], [0.561, 2.955, 20.549], [6.418, 0.972, 20.993], [4.215, 4.717, 20.738]]}, "structure_relaxed_in_r2scan": {"lattice_angstrom": [[9.318, 0.0, 0.0], [-4.659, 8.069, 0.0], [1.778, 1.326, 36.206]], "species": ["Ga", "Ga", "Ga", "Ga", "Ni", "Ni", "Ni", "Ni", "Ni", "Ni", "Ni", "Ni", "Ga", "Ga", "Ga", "Ga", "Ga", "Ga", "Ga", "Ga", "N", "N", "N", "N", "N", "N", "N", "N", "N", "Al", "Al", "Al", "Al", "Al", "Al", "Al", "Al", "Al", "N", "N", "N", "N", "N", "N", "N", "N", "N", "Al", "Al", "Al", "Al", "Al", "Al", "Al", "Al", "Al", "N", "N", "N", "N", "N", "N", "N", "N", "N", "Al", "Al", "Al", "Al", "Al", "Al", "Al", "Al", "Al", "N", "N", "N", "N", "N", "N", "N", "N", "N", "Al", "Al", "Al", "Al", "Al", "Al", "Al", "Al", "Al", "N", "N", "N", "N", "N", "N", "N", "N", "N", "Al", "Al", "Al", "Al", "Al", "Al", "Al", "Al", "Al", "N", "N", "N", "N", "N", "N", "N", "N", "N", "Al", "Al", "Al", "Al", "Al", "Al", "Al", "Al", "Al", "N", "N", "N", "N", "N", "N", "N", "N", "N", "Al", "Al", "Al", "Al", "Al", "Al", "Al", "Al", "Al", "N", "N", "N", "N", "N", "N", "N", "N", "N", "Al", "Al", "Al", "Al", "Al", "Al", "Al", "Al", "Al", "N", "N", "N", "N", "N", "N", "N", "N", "N", "Al", "Al", "Al", "Al", "Al", "Al", "Al", "Al", "Al", "Ni", "Ni", "Ni", "Ga", "Ga", "Ga", "Ga", "Ni", "Ga", "Ga", "Ga", "Ga", "Ni", "Ni", "Ni", "Ni", "Ni", "Ga", "Ga", "Ga", "Ga", "Ni", "Ni", "Ni", "Ni", "Ga", "Ga", "Ga", "Ga", "Ga", "Ga", "Ga", "Ga", "Ga", "Ga", "Ga", "Ga", "Ni", "Ni", "Ni", "Ni", "Ni", "Ni", "Ni", "Ni", "Ga", "Ga", "Ga", "Ga", "Ga", "Ga", "Ga", "Ga"], "cartesian_positions_angstrom": [[2.718, 6.115, -14.533], [5.746, 2.041, -14.349], [1.683, 0.103, -14.388], [-0.853, 3.996, -14.002], [7.49, 0.301, -13.878], [4.322, 4.106, -13.984], [-1.779, 6.188, -13.89], [0.413, 2.022, -13.91], [3.265, 1.787, -13.636], [4.844, 6.543, -13.48], [1.511, 4.345, -13.546], [7.28, 2.44, -12.342], [6.255, 4.952, -12.303], [3.432, -0.086, -12.223], [0.156, 5.784, -12.27], [9.039, 0.416, -12.188], [3.204, 5.304, -12.163], [4.797, 2.63, -12.064], [6.074, 0.095, -12.079], [1.684, 2.586, -12.074], [6.206, 5.345, -10.308], [7.748, 2.678, -10.292], [9.308, 0.04, -10.276], [3.106, -0.021, -10.248], [0.006, 5.394, -10.279], [3.124, 5.388, -10.231], [4.646, 2.685, -10.136], [1.57, 2.684, -10.179], [1.553, 8.072, -10.12], [-3.116, 7.152, -9.748], [-1.544, 4.459, -9.738], [-0.038, 1.826, -9.661], [1.543, 4.501, -9.67], [4.677, 4.486, -9.629], [3.119, 7.188, -9.644], [6.245, 1.812, -9.626], [-0.01, 7.158, -9.62], [3.108, 1.756, -9.614], [-3.116, 7.167, -7.812], [-1.55, 4.483, -7.798], [1.555, 4.489, -7.77], [-0.005, 1.799, -7.762], [4.659, 4.487, -7.746], [3.116, 7.171, -7.754], [-0.008, 7.167, -7.735], [6.216, 1.8, -7.728], [3.103, 1.78, -7.732], [-3.096, 5.382, -7.186], [-4.651, 8.071, -7.177], [-0.007, 5.372, -7.171], [1.549, 2.692, -7.17], [6.213, 0.001, -7.17], [-1.553, 2.701, -7.166], [-1.568, 8.054, -7.166], [4.659, 2.687, -7.158], [3.106, 5.382, -7.16], [0.004, 0.0, -5.276], [-1.551, 2.695, -5.267], [-3.102, 5.382, -5.281], [3.099, -0.006, -5.269], [1.552, 2.692, -5.272], [-0.001, 5.375, -5.272], [6.213, -0.002, -5.269], [4.656, 2.691, -5.263], [3.104, 5.38, -5.266], [3.107, 7.174, -4.68], [6.212, 1.793, -4.682], [4.661, 4.484, -4.681], [-3.108, 7.17, -4.676], [0.0, 1.795, -4.681], [-1.553, 4.484, -4.678], [-0.001, 7.171, -4.683], [3.104, 1.791, -4.681], [1.552, 4.483, -4.678], [3.106, 7.173, -2.781], [6.212, 1.793, -2.781], [4.659, 4.483, -2.781], [-3.106, 7.173, -2.781], [0.0, 1.793, -2.781], [-1.553, 4.483, -2.781], [0.0, 7.173, -2.781], [3.106, 1.793, -2.781], [1.553, 4.483, -2.781], [0.0, 0.0, -2.193], [-1.553, 2.69, -2.193], [-3.106, 5.38, -2.193], [3.106, 0.0, -2.193], [1.553, 2.69, -2.193], [0.0, 5.38, -2.193], [6.212, 0.0, -2.193], [4.659, 2.69, -2.193], [3.106, 5.38, -2.193], [0.0, 0.0, -0.294], [-1.553, 2.69, -0.294], [-3.106, 5.38, -0.294], [3.106, 0.0, -0.294], [1.553, 2.69, -0.294], [0.0, 5.38, -0.294], [6.212, 0.0, -0.294], [4.659, 2.69, -0.294], [3.106, 5.38, -0.294], [3.106, 7.173, 0.294], [6.212, 1.793, 0.294], [4.659, 4.483, 0.294], [-3.106, 7.173, 0.294], [0.0, 1.793, 0.294], [-1.553, 4.483, 0.294], [0.0, 7.173, 0.294], [3.106, 1.793, 0.294], [1.553, 4.483, 0.294], [3.106, 7.173, 2.193], [6.212, 1.793, 2.193], [4.659, 4.483, 2.193], [-3.106, 7.173, 2.193], [0.0, 1.793, 2.193], [-1.553, 4.483, 2.193], [0.0, 7.173, 2.193], [3.106, 1.793, 2.193], [1.553, 4.483, 2.193], [0.0, 0.0, 2.781], [-1.553, 2.69, 2.781], [-3.106, 5.38, 2.781], [3.106, 0.0, 2.781], [1.553, 2.69, 2.781], [0.0, 5.38, 2.781], [6.212, 0.0, 2.781], [4.659, 2.69, 2.781], [3.106, 5.38, 2.781], [0.002, 0.002, 4.679], [-1.55, 2.691, 4.681], [-3.103, 5.379, 4.678], [3.117, 0.007, 4.687], [1.566, 2.694, 4.682], [0.011, 5.385, 4.683], [6.215, -0.0, 4.682], [4.661, 2.691, 4.682], [3.109, 5.379, 4.684], [3.107, 7.171, 5.266], [6.21, 1.792, 5.263], [4.661, 4.481, 5.269], [-3.097, 7.176, 5.25], [0.014, 1.8, 5.255], [-1.542, 4.49, 5.255], [0.008, 7.175, 5.284], [3.114, 1.799, 5.289], [1.558, 4.483, 5.281], [-3.093, 7.177, 7.136], [-1.534, 4.494, 7.147], [0.025, 1.806, 7.147], [3.111, 7.17, 7.169], [6.211, 1.791, 7.162], [4.665, 4.481, 7.173], [1.562, 4.484, 7.192], [0.015, 7.179, 7.201], [3.124, 1.804, 7.209], [7.773, 2.692, 7.692], [-3.091, 5.389, 7.717], [4.677, 8.078, 7.704], [-1.559, 8.066, 7.765], [0.01, 5.379, 7.784], [3.116, 5.377, 7.768], [1.563, 2.696, 7.798], [6.234, 0.012, 7.779], [4.686, 2.701, 7.799], [7.769, 2.691, 9.562], [-3.075, 5.386, 9.6], [9.338, 0.025, 9.581], [-1.589, 8.051, 9.671], [-0.004, 5.38, 9.704], [3.128, 5.383, 9.689], [1.562, 2.686, 9.729], [1.608, 8.081, 9.704], [4.71, 2.722, 9.735], [-1.558, 4.442, 10.202], [-0.039, 1.804, 10.217], [0.001, 7.219, 10.261], [3.158, 1.766, 10.282], [-3.155, 7.152, 10.309], [4.706, 4.548, 10.283], [3.184, 7.173, 10.217], [1.564, 4.5, 10.379], [6.276, 1.81, 10.372], [-1.536, 2.583, 12.394], [4.157, 0.509, 12.519], [5.284, 6.546, 12.551], [-0.428, 0.525, 12.578], [0.754, 6.59, 12.625], [-2.711, 4.568, 12.638], [3.037, 2.541, 12.727], [1.994, 4.669, 12.756], [6.272, 1.101, 13.476], [-1.94, 7.087, 13.61], [0.408, 3.15, 13.6], [4.106, 4.871, 13.673], [2.844, 6.983, 13.896], [0.308, 7.478, 14.84], [8.37, 1.357, 14.855], [6.105, 5.416, 14.898], [2.58, 3.394, 14.913], [7.232, 3.384, 14.891], [3.768, 1.387, 14.939], [4.99, 7.472, 14.968], [1.364, 5.409, 15.057], [5.998, 1.529, 16.032], [3.681, 5.58, 16.058], [0.195, 3.527, 16.045], [-2.094, 7.566, 16.059], [4.832, 3.543, 16.084], [2.517, 7.604, 16.25], [-1.015, 5.524, 16.076], [1.362, 1.513, 16.015], [5.758, 5.993, 17.254], [8.045, 1.984, 17.21], [-0.027, 7.994, 17.264], [2.269, 4.018, 17.27], [5.531, 2.406, 18.344], [3.133, 6.403, 18.522], [-0.23, 4.457, 18.433], [2.016, 0.346, 18.375], [4.349, 4.419, 18.437], [6.654, 0.387, 18.561], [-1.462, 6.419, 18.395], [0.836, 2.376, 18.287], [7.793, 2.498, 19.618], [5.426, 6.512, 19.655], [2.025, 4.603, 19.797], [4.196, 0.464, 19.627], [6.67, 4.536, 19.544], [8.957, 0.509, 19.416], [0.797, 6.596, 19.806], [3.096, 2.51, 19.37], [-1.778, 6.851, 20.771], [0.63, 2.912, 20.579], [6.051, 1.321, 20.889], [4.223, 4.562, 20.821]]}}], "notes_on_the_results": {"notes": ["the search could add or remove atoms at the chemical potentials given, as if from a reservoir, and the interface energy includes what that gained; had the two crystals been their only source, with pure elements left over, the same cells would give 2.40 J/m², or less if those elements reacted in turn"]}, "run_times": ["structure search with the learned potential PET-MAD, 2 runs (182 to 235 atoms): 1,287 to 1,295 s each on 16 vCPUs (AMD EPYC).", "r²SCAN relaxation in our DFT code, 2 runs (182 to 235 atoms): 262 to 801 s each on 16 vCPUs (Intel Xeon).", "r²SCAN single point in our DFT code (182 atoms): 1,658 s on 16 vCPUs (Intel Xeon).", "r²SCAN single point in our DFT code (235 atoms): 382 s on 16 vCPUs (Intel Xeon)."]}